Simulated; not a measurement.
{"formula": "Bi3InSn2Se8", "space_group": "C2/m", "property": "point defect", "of": {"defect": "Se vacancy", "site": ["Se", "4i", 0.1184, 0, 0.4648]}, "method": {"name": "DD-RSH-CAM supercell at one k-point, with the atoms held where r²SCAN+rVV10 left them after a search in PBEsol, and corrected for its size", "program": "VASP 6.6.1, with our DFT code for the band gap and the permittivities, and pydefect 0.10.1 for the correction", "known_error": "Seven anion vacancies' levels were 0.2 eV from measured ones on average."}, "notes": ["A shallow level's depth isn't the hybrid's own, since the model takes its mass and permittivity from the study in r²SCAN.", "The remaining notes are on the crystal's structure and ground state.", "Without spin–orbit coupling, the gap in r²SCAN+rVV10 of a compound of Pb, Bi or Po can be far wider than the real one, as it is in PbTe and Bi₂Te₃.", "With spin–orbit coupling a gap in r²SCAN+rVV10 is usually too narrow, so it needn't be nearer the real one than the gap without."], "caution": "Some of these results are doubtful; see the notes after them.", "structure": {"cell": {"a": 13.636, "b": 4.123, "c": 15.429, "beta": 114.09}, "sites": [["Bi", "2a", 0, 0, 0], ["Bi", "4i", 0.3495, 0, 0.1396], ["In", "2d", 0, 0.5, 0.5], ["Sn", "4i", 0.2819, 0, 0.6428], ["Se", "4i", 0.0028, 0, 0.1918], ["Se", "4i", 0.1184, 0, 0.4648], ["Se", "4i", 0.3354, 0, 0.9365], ["Se", "4i", 0.3397, 0, 0.3209]], "relaxed_in": "r²SCAN+rVV10", "starting_structure": "a calculated one from the Open Quantum Materials Database"}, "values": {"host_band_gap_eV": 0.6, "stable_charges": [2, 1, 0], "further_charges_may_be_stable": true, "transition_levels": [{"charges": "+2/+1", "above_valence_band_eV": 0.6, "below_conduction_band_eV": 0.0, "kind": "shallow donor"}, {"charges": "+1/0", "above_valence_band_eV": 0.6, "below_conduction_band_eV": 0.0, "kind": "shallow donor"}]}, "ground_state": {"method": "r²SCAN+rVV10", "program": "our DFT code", "energy_above_hull_meV_per_atom": 8, "magnetic_order": "none"}, "notes_on_the_results": {"notes": ["Charges from +2 to 0 were calculated, in a supercell of 70 atoms whose images lie 12.4 Å apart. There, at one mean-value k-point, away from Γ, VASP relaxed ten defect structures with PBEsol, and then, with r²SCAN+rVV10, the best at each charge that the defect held. A relaxation stops, often at its first step in the second functional, once it is predicted to gain under 4 meV more in the first or 8 meV in the second, and that gain is counted. One that runs out of steps may have up to 50 meV left. The size correction (after Kumagai and Oba) uses a static permittivity of 26 to 69 by axis. Of three sites it is on the one that is lowest at a charge of +2, by 0.06 and 0.59 eV in PBEsol. Its other charges were started only there, and on another site its levels may differ. Of the four sites that Se has, only three were calculated.", "VASP then ran DD-RSH-CAM on three of the defect's structures and on the perfect cell, with the atoms held. Those are the states that were stable in r²SCAN or might become so, and the hybrid hasn't tested any other charge. The valence-band top is the perfect cell's highest level, moved by r²SCAN's step from its k-point to the true top, and the gap of 0.6 eV is DD-RSH-CAM's by our DFT code. Spin–orbit coupling is left out, and may narrow that gap by up to about 1 eV. DD-RSH-CAM's share of exact exchange falls from 100% at short range to 7% at long range, which is the inverse of the crystal's electronic permittivity, and is half way between at 0.4 Å.", "As the Fermi level rises through the gap, the defect's charge goes from +2 to +1, then 0. (+2/+1) is shallow: no deeper state of its electron was found, and a hydrogen-like model with a calculated band mass of 0.18 free-electron masses binds it by under 0.01 eV. (+1/0) is shallow: no deeper state of its electron was found, and a hydrogen-like model with a calculated band mass of 0.18 free-electron masses binds it by under 0.01 eV. No negative state was found to be stable in the gap.", "Counting from the valence-band top, the study from r²SCAN+rVV10's energies, in HSE06's gap of 0.7 eV, has (+2/+1) shallow, under 0.01 eV from the conduction-band bottom by a hydrogen-like model; (+1/0) shallow, under 0.01 eV from the conduction-band bottom by a hydrogen-like model.", "At a charge of +2, its 3 nearest Sn (at first 2.74 to 3.27 Å away) move by 0.1 to 0.5 Å outwards, and its 2 nearest In (at first 2.80 Å away) move about 0.35 Å outwards.", "In DD-RSH-CAM some of the charge is in a band at a charge of +1, so that state is left out.", "No run was made at a negative charge, since the search stops where PBEsol shows no level of the defect's own for more electrons, so such a state isn't ruled out.", "These further numbers aren't settled. A state at a charge of +1 isn't counted, since some of the charge is in a band. If it is counted, then by DD-RSH-CAM's own states, at +2, +1 and 0, (+2/+1) lies 0.46 eV inside the conduction band. The energy of so spread an electron depends on the cell. At its one k-point, the perfect crystal's lowest empty level lies 0.65 eV above the conduction-band bottom, and the electron gains up to 0.10 eV by exchange with itself.", "The remaining notes are on the crystal's structure and ground state.", "Spin–orbit coupling takes the ground state's density of states at the Fermi level from 0.00 to 0.03 per eV per atom."]}, "run_times": {"this_property": ["Our DFT code, r²SCAN DFPT permittivity and Born charges with their ground state (14 atoms, 135 k-points, 270-point k-mesh for the density and further k-points of its own for the field's response): 10 s on one H100 GPU.", "Our DFT code, RPA@r²SCAN dielectric matrix at one q-point with its ground state (14 atoms, 3 k-points, 1,652 empty bands, 150 eV screening cutoff): 57 s on 16 vCPUs (AMD EPYC).", "Our DFT code, DD-RSH-CAM single point (14 atoms, 40 k-points): 2.7 min on 32 vCPUs (AMD EPYC).", "Our DFT code, DD-RSH-CAM's screened stand-in single point with band energies (14 atoms, 40 k-points, bands at 4 k-points): 4.2 min on 32 vCPUs (Intel Xeon).", "Our DFT code, r²SCAN single point (14 atoms, 36 k-points): 12 s on 4 vCPUs (AMD EPYC).", "Our DFT code, r²SCAN single point (14 atoms, 135 k-points): 10 s on 16 vCPUs (Intel Xeon).", "Our DFT code, r²SCAN single point with band energies, 3 runs (14 atoms, 80 k-points): from 26 s (bands at 10 k-points) to 75 s (bands at 98 k-points) on 4 vCPUs (Intel Xeon), summing to 2.2 min.", "Our DFT code, r²SCAN single point with band energies, 3 runs (14 atoms): from 7 s (64 k-points, bands at 4 k-points) to 15 s (80 k-points, bands at 10 k-points) on 16 vCPUs, summing to 32 s.", "Our DFT code, HSE06 single point with band energies (14 atoms, 40 k-points, bands at 4 k-points): 3.2 min on 32 vCPUs (AMD EPYC).", "Our DFT code, r²SCAN DFPT Γ-point phonons, permittivity and Born charges with their ground state (14 atoms, 135 k-points, 270-point k-mesh for the density and further k-points of its own for the field's response): 5.9 min on 16 vCPUs (AMD EPYC).", "pydefect, finite-size charge corrections, 10 runs: 2 to 3 s each on 4 vCPUs, summing to 24 s.", "Its runs, timed or not, include those on the perfect crystal, and the semilocal search for the defect's structures."]}}